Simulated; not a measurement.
{"series": "Splitting the dimer of MoZ4, in the gas", "what_changes": "the ligand Z", "about": "These values are gathered from the members' own records, and the series may have further members that aren't given here. A pair of members is compared in the methods that have both. The methods disagree on it if two put it in opposite orders, each by more than any stated margin, and it's otherwise too close to tell if one is within that margin. Signs are counted likewise. A percentage is null where the mean size is within the margin. Agreement between methods doesn't show that they're right.", "quantities": [{"quantity": "the reaction's enthalpy at 298 K, in kJ/mol", "methods_and_checks": ["Single points, in Gaussian bases, on PBE0-D3(BJ) structures, with shared vibrational and spin–orbit terms. CCSD(T) is in a triple-zeta basis, with MP2's correction to quadruple zeta. A member may never have been made. The check that follows covers only the members that are marked as within it. On 20 measured enthalpies of splitting dimers (halides of Li, Na, K, Al, Ga, In, Sn and Fe, and Al2Me6), ωB97M-V is off by a mean of 5 kJ/mol (3.1%), and passes the marks that were set beforehand."], "members": [{"member": "MoH4 (Z = H)", "note": "The dimer is bridged by 3 H. The reaction energy by ωB97M(2) lies 49 kJ/mol outside the range of ωB97M-V, PBE0-D3(BJ) and r²SCAN-D4. Either side may be wrong, as where one determinant describes a species badly. In ωB97M-V, [MoH4]2 is a mixture of spins (⟨S²⟩ is 0.99, against 0.00 for a pure singlet), and its energy isn't corrected for that.", "ωB97M-V": 189.0, "PBE0-D3(BJ)": 218.5, "r²SCAN-D4": 220.8, "ωB97M(2)": 269.9}, {"member": "MoEt4 (Z = Et)", "note": "The lowest dimer found is a loose pair, with no bonded bridge. In ωB97M-V, [MoEt4]2 is a mixture of spins (⟨S²⟩ is 2.04, against 0.00 for a pure singlet), and its energy isn't corrected for that. In ωB97M-V the quintet of [MoEt4]2 is only 0 kJ/mol higher, which is too little to be sure of its spin.", "ωB97M-V": 20.9, "PBE0-D3(BJ)": 25.2, "r²SCAN-D4": 16.5, "ωB97M(2)": 19.7}, {"member": "MoF4 (Z = F)", "note": "The dimer is bridged by 2 F. In ωB97M-V the broken-symmetry singlet (a mixture of spins, with ⟨S²⟩ = 2.01 in ωB97M-V) of [MoF4]2 is only 1 kJ/mol higher, which is too little to be sure of its spin.", "ωB97M-V": 100.7, "PBE0-D3(BJ)": 87.5, "r²SCAN-D4": 99.8, "ωB97M(2)": 103.2, "CCSD(T)": 108.2}, {"member": "MoCl4 (Z = Cl)", "note": "The dimer is bridged by 2 Cl. In ωB97M-V the broken-symmetry singlet (a mixture of spins, with ⟨S²⟩ = 2.02 in ωB97M-V) of [MoCl4]2 is only 2 kJ/mol higher, which is too little to be sure of its spin.", "ωB97M-V": 48.9, "PBE0-D3(BJ)": 47.9, "r²SCAN-D4": 39.1, "ωB97M(2)": 58.5, "CCSD(T)": 54.7}, {"member": "MoBr4 (Z = Br)", "note": "The dimer is bridged by 2 Br. In ωB97M-V the broken-symmetry singlet (a mixture of spins, with ⟨S²⟩ = 2.04 in ωB97M-V) of [MoBr4]2 is only 2 kJ/mol higher, which is too little to be sure of its spin.", "ωB97M-V": 44.6, "PBE0-D3(BJ)": 47.8, "r²SCAN-D4": 29.8, "ωB97M(2)": 56.1}, {"member": "MoI4 (Z = I)", "note": "The dimer is bridged by 2 I. In ωB97M-V the broken-symmetry singlet (a mixture of spins, with ⟨S²⟩ = 2.06 in ωB97M-V) of [MoI4]2 is only 1 kJ/mol higher, which is too little to be sure of its spin.", "ωB97M-V": 50.6, "PBE0-D3(BJ)": 59.2, "r²SCAN-D4": 23.8, "ωB97M(2)": 62.6}, {"member": "Mo(NH2)4 (Z = NH2, amido)", "note": "The dimer is bridged by 2 NH2. ωB97M-V's reaction energy is 116 kJ/mol below CCSD(T)'s 299 (both electronic), so the main value is unsure. In ωB97M-V, [Mo(NH2)4]2 is a mixture of spins (⟨S²⟩ is 0.15, against 0.00 for a pure singlet), and its energy isn't corrected for that. The DFT code warned of [Mo(NH2)4]2 in r²SCAN-D4 (changed spin), so that method's value is less sure. The DFT code warned of [Mo(NH2)4]2 in CCSD(T) (failed full ci check, reference not lowest), so that method's value is less sure.", "ωB97M-V": 168.5, "PBE0-D3(BJ)": 221.5, "r²SCAN-D4": 273.8, "ωB97M(2)": 273.0, "CCSD(T)": 284.5}, {"member": "Mo(NMe2)4 (Z = NMe2, dimethylamido)", "note": "The lowest dimer found is a loose pair, with no bonded bridge.", "ωB97M-V": 21.9, "PBE0-D3(BJ)": 22.8, "r²SCAN-D4": 19.2, "ωB97M(2)": 19.9}, {"member": "Mo(NEtMe)4 (Z = NEtMe, ethylmethylamido)", "note": "The lowest dimer found is a loose pair, with no bonded bridge.", "ωB97M-V": 30.4, "PBE0-D3(BJ)": 28.7, "r²SCAN-D4": 24.4, "ωB97M(2)": 27.8}, {"member": "Mo(OH)4 (Z = OH, hydroxo)", "note": "The dimer is bridged by 2 OH. In ωB97M-V the broken-symmetry singlet (a mixture of spins, with ⟨S²⟩ = 2.01 in ωB97M-V) of [Mo(OH)4]2 is only 0 kJ/mol higher, which is too little to be sure of its spin.", "ωB97M-V": 185.8, "PBE0-D3(BJ)": 175.9, "r²SCAN-D4": 177.9, "ωB97M(2)": 193.7, "CCSD(T)": 197.8}, {"member": "Mo(OMe)4 (Z = OMe, methoxo)", "note": "The dimer is bridged by 2 OMe. In ωB97M-V, [Mo(OMe)4]2 is a mixture of spins (⟨S²⟩ is 2.00, against 0.00 for a pure singlet), and its energy isn't corrected for that. In ωB97M-V the quintet of [Mo(OMe)4]2 is only 5 kJ/mol higher, which is too little to be sure of its spin. The methods disagree on the spin of Mo(OMe)4: the triplet is lower in PBE0-D3(BJ) and r²SCAN-D4. Every value is for the singlet.", "ωB97M-V": 190.1, "PBE0-D3(BJ)": 194.1, "r²SCAN-D4": 181.1, "ωB97M(2)": 172.8}, {"member": "Mo(OEt)4 (Z = OEt, ethoxo)", "note": "The dimer is bridged by 2 OEt. The methods disagree on the spin of [Mo(OEt)4]2: the broken-symmetry singlet (a mixture of spins, with ⟨S²⟩ = 1.01 in ωB97M-V) is lower in PBE0-D3(BJ) and r²SCAN-D4 and ωB97M(2). Every value is for the quintet.", "ωB97M-V": 203.4, "PBE0-D3(BJ)": 187.0, "r²SCAN-D4": 184.0, "ωB97M(2)": 208.8}, {"member": "Mo(OiPr)4 (Z = OiPr, isopropoxo)", "note": "The dimer is bridged by 2 OiPr. The methods disagree on the spin of [Mo(OiPr)4]2: the broken-symmetry singlet (a mixture of spins, with ⟨S²⟩ = 1.15 in ωB97M-V) is lower in PBE0-D3(BJ) and r²SCAN-D4 and ωB97M(2). Every value is for the quintet. The methods disagree on the spin of Mo(OiPr)4: the singlet is lower in ωB97M(2). Every value is for the triplet.", "ωB97M-V": 204.6, "PBE0-D3(BJ)": 184.4, "r²SCAN-D4": 176.1, "ωB97M(2)": 205.0}], "agreement": {"margin": 4.0, "all methods": {"on_each_member's_sign": {"agree": 13, "disagree": 0}, "on_each_pair's_order": {"agree": 58, "disagree": 12, "too_close_to_tell": 8}}, "PBE0-D3(BJ) against ωB97M-V": {"on_each_member's_sign": {"agree": 13, "disagree": 0}, "on_each_pair's_order": {"agree": 62, "disagree": 8, "too_close_to_tell": 8}, "mean_difference": 3.16, "mean_absolute_difference_as_percent_of_the_mean_size": 11.4, "mean_absolute_difference_in_changes_between_members_as_percent_of_their_mean_size": 23.4}, "r²SCAN-D4 against ωB97M-V": {"on_each_member's_sign": {"agree": 13, "disagree": 0}, "on_each_pair's_order": {"agree": 60, "disagree": 9, "too_close_to_tell": 9}, "mean_difference": 0.531, "mean_absolute_difference_as_percent_of_the_mean_size": 18.3, "mean_absolute_difference_in_changes_between_members_as_percent_of_their_mean_size": 35.1}, "ωB97M(2) against ωB97M-V": {"on_each_member's_sign": {"agree": 13, "disagree": 0}, "on_each_pair's_order": {"agree": 64, "disagree": 7, "too_close_to_tell": 7}, "mean_difference": 16.3, "mean_absolute_difference_as_percent_of_the_mean_size": 17.7, "mean_absolute_difference_in_changes_between_members_as_percent_of_their_mean_size": 36.5}, "CCSD(T) against ωB97M-V": {"on_each_member's_sign": {"agree": 4, "disagree": 0}, "on_each_pair's_order": {"agree": 5, "disagree": 1}, "mean_difference": 35.3, "mean_absolute_difference_as_percent_of_the_mean_size": 28.0, "mean_absolute_difference_in_changes_between_members_as_percent_of_their_mean_size": 70.0}}}]}